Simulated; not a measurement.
{"formula": "Ti3VC2As2", "space_group": "P3m1", "property": "orbital make-up of the electronic states", "method": {"name": "r²SCAN, with Löwdin's projections of the states", "program": "our DFT code", "known_error": "In our tests on 61 crystals, our DFT code and VASP agreed within 0.05 eV on a centre and 1 point on a share nine times in ten, but another choice of orbitals often changes a share by 10 to 60% of itself, and typically moves a centre by 0.1 eV, or by 0.3 for an early metal's d and 0.7 for a metal's p."}, "notes": ["Our DFT code projects the states on free atoms' orbitals, made orthogonal by Löwdin's method, and our own script averages over energy, so counts and shares are approximate.", "A shell's centre is the mean energy of the middle 80% of its filled states, over all its element's atoms, and its marks are the means around their 10% and 90% points. Its count includes its share of the bonds, so a formally empty shell has one too.", "Energies are from the Fermi level, and states are counted down to −17 eV. A shell may have gaps between its marks, so its centre is a mean and needn't be a level. Weight in a distant band can pull a mark far out, and the centre too.", "Densities of states are of both spins, and are converged to about 5%, except beside narrow peaks and in dips. Those at the Fermi level are averaged over about 0.1 eV, so beside a steep edge they take in its tail.", "The rest of the states lies in shells that aren't named, such as most elements' outer s, or in no orbital, as between the atoms. Most metals' empty p shells aren't projected on, so their neighbours' counts and shares take in part of that weight."], "values": {"filled_shells": {"Ti 3d": {"electrons_per_atom": 2.9, "centre_eV": -2.65, "lower_mark_eV": null, "upper_mark_eV": -0.4}, "V 3d": {"electrons_per_atom": 3.9, "centre_eV": -2.49, "lower_mark_eV": -6.5, "upper_mark_eV": -0.3}, "C 2p": {"electrons_per_atom": 3.4, "centre_eV": -3.57, "lower_mark_eV": -5.2, "upper_mark_eV": -2.4}, "As 4s": {"electrons_per_atom": 1.6, "centre_eV": -11.37, "lower_mark_eV": -13.0, "upper_mark_eV": -8.2}, "As 4p": {"electrons_per_atom": 3.7, "centre_eV": -3.54, "lower_mark_eV": -6.1, "upper_mark_eV": -1.0}}, "states_at_the_fermi_level_per_eV_per_atom": 0.59, "mean_states_per_eV_per_atom_in_ranges_from_the_fermi_level": {"−1.5 to 0 eV": 0.45, "−0.3 to 0 eV": 0.63, "0 to 0.3 eV": 0.35, "0 to 1.5 eV": 0.49}, "shares_at_the_fermi_level_percent": {"Ti 3d": 48, "V 3d": 22, "As 4p": 21, "C 2p": 5, "As 4s": 1, "the rest": 2}, "states_at_the_fermi_level_per_eV_per_atom_of_its_element": {"Ti 3d": 0.75, "V 3d": 1.04, "C 2p": 0.13, "As 4s": 0.017, "As 4p": 0.5}}, "structure": {"cell": {"a": 3.178, "c": 11.754}, "sites": [["Ti", "1a", 0, 0, 0], ["Ti", "1a", 0, 0, 0.3168], ["Ti", "1b", "1/3", "2/3", 0.5109], ["V", "1b", "1/3", "2/3", 0.8175], ["C", "1c", "2/3", "1/3", 0.4136], ["C", "1c", "2/3", "1/3", 0.9053], ["As", "1a", 0, 0, 0.6701], ["As", "1b", "1/3", "2/3", 0.1593]], "relaxed_in": "r²SCAN", "starting_structure": "a calculated one from the Open Quantum Materials Database"}, "ground_state": {"method": "r²SCAN", "program": "our DFT code", "energy_above_hull_meV_per_atom": 7, "magnetic_order": "none"}, "notes_on_the_results": {"notes": ["Part of Ti 3d lies far down, among the s bands, which pull its lower mark down to −7.4 eV, so that isn't given as a value.", "Within 1.5 eV of the Fermi level the density of states, per eV and atom and averaged over about 0.1 eV, is highest (1.00) at the upper end of that range. Within 1.5 eV of the Fermi level it is lowest (0.18) at +0.35 eV."]}, "run_times": {"this_property": ["Our DFT code, r²SCAN single point with density of states (8 atoms, 507 k-points, 3,456-point k-mesh for the density of states): 19 s on 16 vCPUs (AMD EPYC)."]}}